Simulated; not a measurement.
{"formula": "Ba2CuSb3", "space_group": "Fmmm", "property": "Bader charges", "method": {"name": "r²SCAN+rVV10, with Bader's analysis of the density", "program": "our DFT code", "known_error": "In our tests on over 100 crystals, our DFT code's and VASP's mean charges of an element differed by 0.01 e in the median, and by about 0.3 e at most, in perchlorates, where our DFT code's match a calculation with all the electrons."}, "notes": ["Sites are numbered by element in the order of the structure's list, and are given only where an element's atoms differ by 0.05 e or more.", "A Bader charge is not an oxidation state: in a salt it's usually smaller, and in an alloy it also counts how the atoms share the space.", "Our own script averages the atoms' charges, and gives any maximum of the density on a bond between two like atoms of a non-metal or metalloid to those atoms.", "Electrons between the atoms, as in an electride, count as an atom's unless the density has a maximum there.", "The values leave out spin–orbit coupling."], "values": {"mean_charges_e": {"Ba": 1.31, "Cu": -0.27, "Sb": -0.78}, "charges_of_unlike_sites_e": {"Sb1": -0.84, "Sb2": -0.75}, "mean_basin_volumes_Å3": {"Ba": 29.2, "Cu": 21.1, "Sb": 38.9}}, "structure": {"cell": {"a": 9.7, "b": 10.147, "c": 15.935}, "sites": [["Ba", "8f", 0.25, 0.25, 0.25], ["Ba", "8g", 0.2322, 0, 0], ["Cu", "8i", 0, 0, 0.3267], ["Sb", "8i", 0, 0, 0.1698], ["Sb", "16m", 0, 0.2098, 0.41]], "relaxed_in": "r²SCAN+rVV10", "starting_structure": "a calculated one from the Alexandria database"}, "ground_state": {"method": "r²SCAN+rVV10", "program": "our DFT code", "energy_above_hull_meV_per_atom": 60, "magnetic_order": "none"}, "run_times": {"this_property": ["Our DFT code, r²SCAN+rVV10 single point with Bader charges (12 atoms, 245 k-points): 18 s on 16 vCPUs (AMD EPYC)."]}}